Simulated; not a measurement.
{"formula": "SrO", "space_group": "Fm-3m", "property": "relaxed structure and ground state", "method": {"name": "MS2", "program": "VASP 6.6.1", "in_general": "The crystal is relaxed with density functional theory in VASP, a plane-wave PAW code, using MS2, a meta-GGA functional, with spin. DFT starts from a learned potential's guess (PET-MAD or PET-OMat) where that lies near the starting structure, and from the starting structure too where the guess goes far. A few collinear magnetic orders are tried wherever a moment survives, and the relaxation keeps the starting symmetry unless such an order lowers it. All this is at 0 K, for perfectly ordered crystals, without zero-point energy, spin–orbit coupling, a Hubbard U or long-range dispersion forces. VASP gives the energies, forces and stresses, and our own optimiser moves the atoms and the cell, with the stress corrected for the finite cutoff. In our tests, runs on one structure settled in states up to 0.17 eV per atom apart, and volumes were up to 8% too small."}, "structure": {"cell": {"a": 5.156}, "sites": [["Sr", "4a", 0, 0, 0], ["O", "4b", 0.5, 0.5, 0.5]], "relaxed_in": "MS2", "starting_structure": "a measured one from the Crystallography Open Database", "before_relaxation": {"space_group": "Fm-3m", "cell": {"a": 5.143}, "sites": [["Sr", "4a", 0, 0, 0], ["O", "4b", 0.5, 0.5, 0.5]]}}, "values": {"volume_Å3_per_atom": 17.13, "density_g_per_cm3": 5.02, "formation_energy_eV_per_atom": -2.767, "band_gap_eV": 3.61, "least_direct_gap_eV": 3.7, "magnetic_order": "none"}, "measured": ["Measured at 298 K: a = 5.161 Å (Verbraeken et al., Journal of Materials Chemistry, 2009; COD 7200689). The relaxed volume is 0.3% smaller.", "The calculation began from the structure of COD 7102430 (Hayward, Chemical Communications, 2004, doi:10.1039/b312792c)."], "notes_on_the_results": {"notes": ["Relaxed SrO: space group Fm-3m, 2 atoms in the primitive cell, 17.13 Å³ per atom, 5.02 g/cm³", "Neighbours: Sr has 6 O at 2.58 Å [SrO₆ octahedron]. O has 6 Sr at 2.58 Å. The shortest Sr–Sr distance is 3.65 Å.", "Formation energy: −2.767 eV per atom, from fcc Sr (space group Fm-3m) and O₂ molecules.", "Magnetism: no moments survive from a start with parallel spins.", "Band gap (MS2): 3.61 eV, indirect, from Γ to X. The least direct gap is 3.70 eV, at X."]}, "run_times": {"this_calculation": ["VASP, MS2 single point, 2 runs (2 atoms): 16 s (5×5×5 k-mesh, spin-polarised, light settings) and 25 s (8×8×8 k-mesh) on 4 vCPUs (AMD EPYC).", "The learned potential PET-OMat, finite-difference Hessian to precondition DFT's relaxation (2 atoms): 9 s on 4 vCPUs (AMD EPYC).", "VASP, MS2 relaxation (2 atoms, 5×5×5 k-mesh, 3 steps): 42 s on 4 vCPUs (AMD EPYC).", "VASP, MS2 single point with band energies (2 atoms, 7×7×7 k-mesh, bands at 86 k-points): 50 s on 4 vCPUs (AMD EPYC).", "Together these used 9.5 vCPU-minutes."]}}